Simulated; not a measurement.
{"formula": "ZnWO4", "space_group": "P2/c", "property": "the band gap in the modified Becke–Johnson potential, a semilocal stand-in for a hybrid", "method": {"name": "the mBJ potential, starting from the crystal as relaxed in r²SCAN", "program": "VASP 6.6.1", "run_in": "mBJ", "in_general": "Tran and Blaha's potential (2009) is made for gaps. It is self-consistent on the ground state's structure and magnetic order, without spin–orbit coupling. In our tests against measured gaps, it erred by 0.2 eV without bias for 29 common s–p semiconductors, where r²SCAN was 0.55 too low. mBJ averaged 0.7 too low for wide-gap insulators, 0.4 for empty d shells and 1.3 for copper(I). Open d shells can be far off. VASP gives the potential and its levels, and our own scripts find the band edges.", "caveats": ["The authors of mBJ fitted its two parameters to the measured band gaps of 23 solids, and this crystal may have been among them."]}, "values": {"band_gap_in_mBJ_in_eV": 3.99, "excess_of_the_least_direct_gap_over_the_band_gap_in_mBJ_in_eV": 0.13}, "structure": {"cell": {"a": 4.675, "b": 5.725, "c": 4.912, "beta": 90.57}, "sites": [["Zn", "2e", 0, 0.1797, 0.25], ["W", "2f", 0.5, 0.683, 0.25], ["O", "4g", 0.2438, 0.124, 0.5969], ["O", "4g", 0.2832, 0.394, 0.0635]], "relaxed_in": "r²SCAN", "starting_structure": "a measured one from the Crystallography Open Database"}, "notes_on_the_results": {"notes": ["Band gap in mBJ, by VASP, on the structure that r²SCAN gave: 3.99 eV, indirect, from a point near k = (0.24, 0.5, 0.38) to the zone-boundary point k = (0, 0.5, 0). The least direct gap is 4.12 eV, at the zone-boundary point k = (0, 0.5, 0). Here k is in the reciprocal axes of the conventional cell.", "The potential's strength c, which follows from the cell's mean of |∇ρ|/ρ, is 1.44. Becke and Johnson's own potential has c = 1.", "Band gap in r²SCAN itself, by our DFT code in the ground state: 3.29 eV, indirect, from a point near k = (0.01, 0.17, 0.28) to the zone-boundary point k = (0, 0.5, 0)."]}, "run_times": {"this_calculation": ["VASP, mBJ ground state and band-edge search, with its SCF unconverged (12 atoms, 72 k-points): 1.8 min on 16 vCPUs (Intel Xeon).", "VASP, mBJ ground state and band-edge search (12 atoms, 72 k-points): 2.5 min on 16 vCPUs (AMD EPYC).", "Together these used 68 vCPU-minutes."]}}